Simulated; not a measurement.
{"formula": "Ge3O4", "space_group": "Pbam", "property": "lattice thermal conductivity", "of": {"temperature_K": 600}, "method": {"name": "the phonons' Boltzmann equation with three-phonon, four-phonon and isotope scattering, and wave-like tunnelling between branches, on forces from r²SCAN", "program": "The DFT code, phono3py 4.13 and FourPhonon 1.3, with our own scripts for the force constants", "known_error": "In our test of r²SCAN near 300 K on 7 crystals with such strongly damped phonons, it was typically a factor of 1.4 from the measured value, and mostly too low."}, "notes": ["The conductivity is a mean over directions, for the perfect lattice as it is at 0 K, whether or not that survives to this temperature.", "The force constants were fitted to the forces in 100 randomly displaced supercells, with Born charges found by perturbation theory with r²SCAN.", "The strongest bonds set the cubic forces' share, which says little of a loosely held atom.", "The carriers' medians are weighted by the heat that each mode carries, and that of the free path needn't be the product of the other two. These medians follow whichever modes still carry the heat, so more scattering can raise them.", "The carriers' speed along a direction is only its part that way, and the figures that name no direction are of the mean.", "Branches are counted from the lowest at each wavevector.", "The phonons' mesh has 595 wavevectors, and a listed mode's share of the heat is that of all its equivalent wavevectors together. The modes nearest Γ also stand for the longer waves that the mesh misses, so their shares, and those of the lowest frequencies, depend on the mesh.", "Tunnelling between branches is in the conductivity, and is left out of the shares of the heat and of the medians.", "An element's sites are numbered in the order in which the structure lists them.", "Wavevectors q are in the reciprocal axes of the conventional cell.", "The remaining notes are on the crystal's structure and ground state.", "The gap in r²SCAN is typically 20 to 30% too narrow, by our tests."], "caution": "Some of these results are doubtful; see the notes after them.", "structure": {"cell": {"a": 8.448, "b": 7.383, "c": 2.903}, "sites": [["Ge", "2a", 0, 0, 0], ["Ge", "4h", 0.1616, 0.3553, 0.5], ["O", "4g", 0.1638, 0.1777, 0], ["O", "4h", 0.1014, 0.8758, 0.5]], "relaxed_in": "r²SCAN", "starting_structure": "a guess, made by putting other elements into another crystal's structure, and relaxing or resizing it with learned potentials"}, "values": {"conductivity_W_per_m_K": 5.1, "conductivity_by_axis_W_per_m_K": {"a": 3.5, "b": 2.2, "c": 9.6}, "isotopically_pure_conductivity_W_per_m_K": 5.1, "conductivity_in_100_nm_grains_W_per_m_K": 4.1, "conductivity_by_axis_within_one_100_nm_grain_W_per_m_K": {"a": 2.5, "b": 1.7, "c": 8.0}, "frequency_below_which_heat_is_carried_in_100_nm_grains_cm-1": {"50%": 89, "90%": 260}, "percent_of_heat_by_the_lowest_three_branches_in_100_nm_grains": 50, "lattice_thermal_diffusivity_mm2_per_s": 1.7, "isochoric_heat_capacity_MJ_per_m3_K": 2.99, "heat_carriers": {"median_free_path_nm": 15, "median_speed_km_per_s": 2.9, "median_lifetime_ps": 5.2, "percent_of_heat_capacity_that_carries_half_the_heat": 1.6}, "heat_carriers_along_the_best_direction": {"median_speed_km_per_s": 2.8, "median_lifetime_ps": 3.9, "percent_of_heat_capacity_that_carries_half_the_heat": 2.0}, "heat_carriers_along_the_worst_direction": {"median_speed_km_per_s": 2.0, "median_lifetime_ps": 9.4, "percent_of_heat_capacity_that_carries_half_the_heat": 0.3}, "frequency_below_which_heat_is_carried_cm-1": {"50%": 70, "90%": 222}, "percent_of_heat_by_frequency_cm-1": {"0 to 50": 30, "50 to 100": 35, "100 to 150": 17, "150 to 200": 7, "200 to 250": 2, "250 to 300": 3, "300 to 350": 1, "over 350": 5}, "percent_of_heat_by_branch": {"1": 21, "2": 17, "3": 21, "4": 6, "5": 6, "6": 3, "7 to 42": 26}, "modes_that_carry_the_most_heat": [{"branch": 3, "at": "q = (0, 0, 1/17)", "equivalent_wavevectors": 2, "frequency_cm-1": 47, "speed_km_per_s": 6.8, "lifetime_ps": 20, "percent_of_heat": 2.9}, {"branch": 3, "at": "q = (0, 1/7, 1/17)", "equivalent_wavevectors": 4, "frequency_cm-1": 51, "speed_km_per_s": 6.3, "lifetime_ps": 13, "percent_of_heat": 2.7}, {"branch": 3, "at": "q = (1/5, 0, 1/17)", "equivalent_wavevectors": 4, "frequency_cm-1": 59, "speed_km_per_s": 5.6, "lifetime_ps": 14, "percent_of_heat": 2.4}, {"branch": 1, "at": "q = (1/5, 1/7, 0)", "equivalent_wavevectors": 4, "frequency_cm-1": 18, "speed_km_per_s": 3.1, "lifetime_ps": 37, "percent_of_heat": 2.0}, {"branch": 3, "at": "q = (1/5, 1/7, 1/17)", "equivalent_wavevectors": 8, "frequency_cm-1": 63, "speed_km_per_s": 4.4, "lifetime_ps": 10, "percent_of_heat": 2.0}, {"branch": 3, "at": "q = (1/5, 0, 0)", "equivalent_wavevectors": 2, "frequency_cm-1": 40, "speed_km_per_s": 4.8, "lifetime_ps": 20, "percent_of_heat": 1.7}, {"branch": 2, "at": "q = (1/5, 1/7, 1/17)", "equivalent_wavevectors": 8, "frequency_cm-1": 45, "speed_km_per_s": 3.5, "lifetime_ps": 11, "percent_of_heat": 1.4}, {"branch": 3, "at": "q = (1/5, 1/7, 0)", "equivalent_wavevectors": 4, "frequency_cm-1": 54, "speed_km_per_s": 4.7, "lifetime_ps": 11, "percent_of_heat": 1.4}], "heat_capacity_weighted_anharmonic_linewidth_percent_of_frequency": 4.3, "cubic_forces_at_classical_thermal_displacements_percent_of_harmonic": 21, "four_phonon_percent_of_heat_carrying_phonons_scattering": 8, "tunnelling_percent_of_conductivity": 10}, "ground_state": {"method": "r²SCAN", "program": "dft", "energy_above_hull_meV_per_atom": 173, "magnetic_order": "none"}, "notes_on_the_results": {"notes": ["The conductivity would be 9% higher without four-phonon scattering, and 3% lower in the relaxation-time approximation.", "Our own correction for the longest sound waves, which phono3py's mesh samples poorly, gives 10% of the conductivity.", "The grains' walls are taken to scatter every phonon. The conductivity in grains includes 0.52 W/(m K) of tunnelling, which was calculated again with the walls' scattering added to the modes' widths. The values by axis within one grain include tunnelling.", "Tunnelling isn't calculated again for the mean values without four-phonon scattering and with one isotope of each element, but is held at 0.52 W/(m K).", "By the fitted force constants, the lowest optical mode at Γ is 87 cm⁻¹, with 69% of its kinetic energy on Ge (69% on Ge2) and 31% on O (23% on O1); and the lowest mode of the waves that double the cell, at q = (1/2, 1/2, 0), is 38 cm⁻¹, with 79% of its kinetic energy on Ge (47% on Ge2 and 32% on Ge1) and 21% on O (11% on O1 and 10% on O2). Under 40 cm⁻¹ the fit can be off by tens of cm⁻¹, and can hide a weak instability. A mode can be low because its atoms are heavy, so these shares needn't show which atom is held most loosely.", "At 600 K its phonons are strongly damped. Heat then also shifts their frequencies, which is left out, and can change the value by a third or more.", "A separate calculation of its harmonic spectrum, by frozen waves, found no imaginary mode at its own wavevectors.", "The remaining notes are on the crystal's structure and ground state.", "The crystal's relaxation moved far from the starting structure.", "Another structure of this formula, one built by analogy with a form of Pb₃O₄, in space group P4_2/mbc, lies 73 meV per atom below the crystal."]}, "run_times": {"this_property": ["Drawing of randomly displaced supercells: 2 s on 4 vCPUs (AMD EPYC).", "r²SCAN single point, 84 runs: from 7 s (56 atoms, 2×2×2 k-mesh) to 23 s (70 atoms, 18 k-points) on 16 vCPUs, summing to 16 min.", "r²SCAN single point, 20 runs: from 11 s (42 atoms, 2×2×2 k-mesh) to 31 s (42 atoms, 12 k-points) on 4 vCPUs (AMD EPYC), summing to 6.5 min.", "r²SCAN DFPT permittivity and Born charges with their ground state (14 atoms, 84 k-points, further k-points of its own for the field's response): 21 s on 16 vCPUs (AMD EPYC).", "phono3py and FourPhonon, phonon Boltzmann transport with three-phonon scattering and randomly sampled four-phonon processes, after a fit of force constants to given forces (14 atoms, 595 three-phonon q-points): 3.6 min on 16 vCPUs (AMD EPYC).", "Together these used 5.9 vCPU-hours."]}}